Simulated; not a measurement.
{"material": "amorphous SiO₂/largely crystalline HfO₂ with an oxide layer of 75% Ac and 25% Y", "family": "dipole layers between amorphous silica and largely crystalline hafnia", "design": {"dopant": "Y", "codopant": "Ac", "share": 75}, "added_cations_1e14_per_cm2": {"Ac": 5.44, "Y": 1.81}, "method": "Learned potentials made this structure. NEP89 quenched the two films, and PET-MAD relaxed them, and then, with every mass set to 25 u, melted the middle of the stack at 5000 K, held it at 3200 K for 4.5 ps, cooled it to 1400 K in 9 ps and then to 100 K, and relaxed it. r²SCAN at 500 eV (PAW, Γ point, dipole correction) then relaxed it for up to 12 steps, towards 0.12 eV/Å. Atoms tagged 0 stayed where the potentials put them, and those tagged 2 moved as one body. The undoped stacks' and crystalline oxides' values were calculated beforehand in the DFT code, with the same PAW files. A threshold shift is the vacuum step of a blank, which is the same stack with a layer of HfO₂, less this stack's.", "check_against_measurements": "This method missed its check: for six elements, differences between mean shifts were 0.32 V off, where 0.25 was allowed and predicting no change gives 0.44. That supports a large change's direction, and not its size. The other quantities are unchecked. No measured shift was compared for Ac. Measured with Y alone, in other stacks: −0.14 V for 0.1 nm of its oxide, and −0.22 V for 0.7 nm (Zheng et al., IEEE Transactions on Electron Devices, 2022).", "limits": "There is no silicon channel, gate metal or fixed charge, and the layer was put at the interface by hand. The potentials have no explicit long-range electrostatics. PET-MAD's energies favour large dipoles more than r²SCAN's do, so it probably exaggerates differences between layers. The slab's free faces can set its gap. The melt's height is fixed by an assumed volume for each oxide, which the added thickness mostly repeats.", "note": "This is one small glass. Its step scatters from glass to glass by 0.6 to 1.2 V, depending on the layer, so only the mean of many is a prediction. A state's shares are as the DFT code divides it among the atoms, and another division would give other shares.", "zero_of_the_shifts": "The blank only adds HfO₂ to HfO₂, which should shift nothing, yet its vacuum step lies 0.26 ± 0.05 V from that of the stack with no layer, for an unknown cause. So the zero of these shifts is unsure by about that much, and those from the blank were mostly more negative than the measured ones.", "threshold_shift_of_all_cells_V": {"mean": -0.555, "standard_error": 0.07, "cells": 128, "mean_from_the_stack_with_no_layer": -0.291}, "r2SCAN": {"vacuum_step_hafnia_less_silica_eV": 0.599, "slab_gap_eV": 3.384, "highest_filled_state_shares": {"O": 0.95, "Si": 0.0, "Hf": 0.03, "Ac": 0.01, "Y": 0.01}, "lowest_empty_state_shares": {"O": 0.68, "Si": 0.31, "Hf": 0.0, "Ac": 0.02, "Y": 0.0}, "threshold_shift_V": -2.192, "largest_force_left_eV_per_angstrom": 0.072, "dopants": {"Ac": {"effective_coordination_number": 5.38, "oxygen_bond_angstrom": 2.501, "share_of_its_oxygens_on_Si": 0.5, "share_of_its_oxygens_on_Hf": 0.58}, "Y": {"effective_coordination_number": 5.34, "oxygen_bond_angstrom": 2.263, "share_of_its_oxygens_on_Si": 0.18, "share_of_its_oxygens_on_Hf": 0.73}}, "Si_O_Si_bridges": 40, "oxygens_on_one_Si": 15, "O_O_bonds": 0}, "structure_from_the_learned_potentials": {"cell_angstrom": [10.5, 10.5, 30.0], "elements": "O O O Si O O Si O O Si Si Si O O Si Si O Si O Si O Si Si Si O O Si O Si O O O Si Si O O Si O O Si O O Si O O O O O O O O O O Si O Si Si O O Si O O O O O O O O Si O O O O O O O Hf Hf Hf Hf Hf Hf O Hf O Hf O O O O Hf O Hf O O O Hf O O Hf O O O O O O Hf Hf O O O O Hf Hf O O O O O O O O O O Hf O O O O O Hf Hf Hf Hf O Hf O Hf O O O O O Hf O Ac O O Ac O Ac Ac O O O O O O Y O Y O Ac Ac", "tags": "10010000100000111011110111110010001010000100001011110011000110000111010121122221211111121222112222112211111121212121211121222121221122221212122111111111111111111111", "positions_angstrom": [[0.658, 7.738, 12.223], [1.394, 6.51, 7.536], [8.62, 4.161, 5.279], [0.464, 6.507, 11.19], [8.257, 10.079, 8.818], [5.277, 7.773, 5.75], [3.845, 8.242, 6.318], [9.301, 0.424, 6.717], [4.689, 6.339, 10.279], [4.896, 7.31, 9.029], [1.675, 0.043, 8.904], [8.517, 4.153, 8.407], [9.757, 8.275, 7.45], [2.667, 0.768, 7.867], [7.692, 0.75, 9.829], [6.96, 3.096, 13.658], [5.388, 3.277, 13.859], [6.628, 7.547, 6.604], [0.686, 3.499, 16.576], [5.455, 9.438, 11.182], [4.082, 2.216, 10.071], [8.115, 0.483, 12.316], [4.367, 3.67, 6.321], [1.927, 4.438, 16.042], [2.245, 0.165, 10.402], [5.468, 8.211, 12.206], [8.109, 5.128, 11.424], [4.465, 0.099, 11.668], [2.022, 5.938, 6.153], [6.277, 7.185, 8.171], [5.163, 8.827, 9.745], [3.202, 4.806, 6.187], [3.911, 0.792, 6.857], [8.727, 9.536, 7.368], [6.626, 1.964, 9.541], [3.847, 7.892, 7.922], [3.369, 1.159, 11.105], [3.892, 2.138, 5.899], [4.679, 3.568, 7.911], [0.535, 7.675, 8.256], [0.061, 2.708, 6.447], [1.571, 5.38, 11.355], [7.195, 4.681, 5.949], [7.486, 8.92, 6.536], [1.434, 8.998, 8.5], [0.747, 5.16, 5.437], [0.287, 1.406, 14.605], [3.81, 9.864, 6.076], [0.09, 7.055, 9.69], [7.346, 1.504, 13.284], [0.337, 0.457, 17.21], [2.592, 1.87, 12.27], [7.202, 4.192, 7.487], [10.064, 4.243, 6.098], [7.724, 3.959, 12.471], [3.765, 10.176, 16.175], [5.148, 2.332, 8.839], [7.341, 6.294, 5.888], [0.371, 0.977, 8.703], [5.419, 6.614, 11.792], [4.635, 5.802, 12.859], [2.702, 7.331, 5.564], [9.688, 4.899, 7.55], [8.979, 2.593, 8.523], [5.714, 4.137, 5.471], [3.073, 9.049, 17.179], [6.991, 6.28, 11.562], [8.211, 4.668, 9.88], [9.943, 1.676, 7.572], [1.498, 5.317, 14.74], [5.21, 1.019, 7.852], [6.944, 10.265, 11.13], [9.988, 0.824, 24.721], [7.897, 4.404, 18.943], [6.456, 7.069, 20.885], [1.238, 3.217, 22.705], [2.991, 4.634, 23.187], [1.238, 1.972, 24.293], [8.244, 7.216, 24.296], [1.575, 1.609, 16.019], [6.49, 4.635, 23.186], [8.379, 3.116, 20.499], [3.468, 1.016, 17.162], [8.126, 8.375, 20.473], [1.496, 7.005, 18.746], [3.034, 0.052, 19.058], [6.442, 9.642, 21.028], [8.25, 8.466, 22.714], [4.758, 4.282, 19.028], [1.24, 5.745, 22.906], [9.991, 9.88, 23.199], [1.242, 8.466, 22.713], [1.123, 3.128, 20.65], [9.826, 7.2, 20.329], [9.994, 8.512, 24.676], [2.99, 8.514, 24.669], [8.239, 1.969, 24.291], [2.988, 3.267, 24.662], [6.485, 4.397, 21.052], [6.402, 5.704, 19.291], [9.989, 3.265, 24.667], [4.739, 0.496, 22.903], [6.536, 1.523, 17.515], [8.267, 10.031, 19.087], [9.968, 7.002, 16.598], [1.353, 4.336, 19.113], [4.728, 8.187, 20.649], [2.935, 5.588, 19.232], [4.741, 5.749, 22.898], [2.888, 5.208, 17.082], [6.487, 3.266, 24.657], [1.642, 1.482, 19.568], [2.988, 9.882, 23.196], [6.393, 0.484, 19.237], [2.994, 6.072, 24.715], [3.042, 4.095, 21.007], [8.242, 0.492, 22.907], [9.973, 4.385, 21.01], [4.424, 1.385, 19.732], [2.923, 6.952, 20.854], [2.989, 0.826, 24.718], [2.882, 3.225, 15.395], [1.237, 0.494, 22.908], [4.737, 3.222, 22.703], [6.489, 9.883, 23.195], [9.989, 1.837, 20.99], [6.491, 6.072, 24.714], [7.47, 7.419, 18.655], [8.245, 3.217, 22.705], [8.242, 5.745, 22.903], [10.174, 0.507, 19.486], [4.911, 3.086, 20.65], [4.738, 1.972, 24.287], [4.742, 7.218, 24.293], [9.99, 6.07, 24.719], [9.991, 4.632, 23.191], [9.099, 2.114, 18.707], [1.241, 7.217, 24.298], [9.979, 9.618, 21.057], [6.492, 8.514, 24.667], [6.728, 1.919, 20.575], [4.74, 8.471, 22.711], [6.487, 0.826, 24.716], [1.154, 8.081, 20.577], [8.766, 1.21, 10.973], [2.962, 4.197, 12.928], [2.751, 0.144, 14.975], [5.231, 9.624, 15.891], [1.016, 10.119, 13.128], [1.156, 9.506, 19.126], [8.684, 1.618, 16.397], [9.896, 5.605, 18.446], [4.618, 6.903, 18.985], [7.632, 3.366, 15.119], [9.024, 9.932, 13.023], [4.988, 9.474, 18.921], [9.534, 5.794, 11.815], [3.07, 9.585, 20.92], [5.596, 7.892, 17.275], [0.73, 8.642, 14.874], [0.91, 8.583, 17.047], [6.06, 5.739, 17.101], [10.11, 6.732, 14.303], [5.27, 3.585, 16.514]]}, "structure_after_r2SCAN": {"cell_angstrom": [10.5, 10.5, 30.0], "elements": "O O O Si O O Si O O Si Si Si O O Si Si O Si O Si O Si Si Si O O Si O Si O O O Si Si O O Si O O Si O O Si O O O O O O O O O O Si O Si Si O O Si O O O O O O O O Si O O O O O O O Hf Hf Hf Hf Hf Hf O Hf O Hf O O O O Hf O Hf O O O Hf O O Hf O O O O O O Hf Hf O O O O Hf Hf O O O O O O O O O O Hf O O O O O Hf Hf Hf Hf O Hf O Hf O O O O O Hf O Ac O O Ac O Ac Ac O O O O O O Y O Y O Ac Ac", "tags": "10010000100000111011110111110010001010000100001011110011000110000111010121122221211111121222112222112211111121212121211121222121221122221212122111111111111111111111", "positions_angstrom": [[0.609, 7.786, 12.126], [1.394, 6.51, 7.536], [8.62, 4.161, 5.279], [0.446, 6.522, 11.143], [8.257, 10.079, 8.818], [5.277, 7.773, 5.75], [3.845, 8.242, 6.318], [9.301, 0.424, 6.717], [4.724, 6.339, 10.278], [4.896, 7.31, 9.029], [1.675, 0.043, 8.904], [8.517, 4.153, 8.407], [9.757, 8.275, 7.45], [2.667, 0.768, 7.867], [7.679, 0.739, 9.84], [6.83, 3.084, 13.565], [5.251, 3.235, 13.608], [6.628, 7.547, 6.604], [0.574, 3.612, 16.492], [5.423, 9.45, 11.172], [4.072, 2.22, 10.044], [8.064, 0.449, 12.322], [4.367, 3.67, 6.321], [1.796, 4.558, 15.918], [2.264, 0.161, 10.381], [5.481, 8.234, 12.194], [8.105, 5.12, 11.416], [4.448, 0.119, 11.654], [2.022, 5.938, 6.153], [6.277, 7.185, 8.171], [5.134, 8.836, 9.73], [3.202, 4.806, 6.187], [3.911, 0.792, 6.857], [8.727, 9.536, 7.368], [6.632, 1.965, 9.525], [3.847, 7.892, 7.922], [3.357, 1.185, 11.101], [3.892, 2.138, 5.899], [4.679, 3.568, 7.911], [0.535, 7.675, 8.256], [0.061, 2.708, 6.447], [1.601, 5.443, 11.174], [7.195, 4.681, 5.949], [7.486, 8.92, 6.536], [1.434, 8.998, 8.5], [0.747, 5.16, 5.437], [0.16, 1.491, 14.54], [3.81, 9.864, 6.076], [0.016, 7.056, 9.641], [7.278, 1.493, 13.234], [0.231, 0.566, 17.15], [2.533, 1.906, 12.217], [7.202, 4.192, 7.487], [10.064, 4.243, 6.098], [7.678, 3.927, 12.407], [3.654, 10.298, 16.075], [5.148, 2.332, 8.839], [7.341, 6.294, 5.888], [0.371, 0.977, 8.703], [5.435, 6.631, 11.809], [4.647, 5.87, 12.904], [2.702, 7.331, 5.564], [9.688, 4.899, 7.55], [8.979, 2.593, 8.523], [5.714, 4.137, 5.471], [2.979, 9.16, 17.076], [7.006, 6.293, 11.565], [8.174, 4.68, 9.856], [9.943, 1.676, 7.572], [1.327, 5.426, 14.627], [5.21, 1.019, 7.852], [6.905, 10.266, 11.092], [9.878, 0.876, 24.616], [7.756, 4.491, 18.833], [6.342, 7.141, 20.778], [1.129, 3.269, 22.6], [2.882, 4.686, 23.082], [1.129, 2.023, 24.188], [8.135, 7.268, 24.191], [1.446, 1.722, 15.951], [6.381, 4.687, 23.081], [8.264, 3.204, 20.391], [3.355, 1.13, 17.074], [8.009, 8.442, 20.342], [1.377, 7.082, 18.648], [2.93, 0.138, 18.979], [6.336, 9.713, 20.934], [8.14, 8.518, 22.609], [4.639, 4.355, 18.914], [1.131, 5.797, 22.801], [9.882, 9.932, 23.094], [1.132, 8.518, 22.608], [1.012, 3.2, 20.551], [9.693, 7.269, 20.203], [9.885, 8.564, 24.571], [2.88, 8.566, 24.564], [8.13, 2.021, 24.186], [2.878, 3.319, 24.557], [6.362, 4.483, 20.948], [6.28, 5.802, 19.152], [9.879, 3.317, 24.562], [4.63, 0.548, 22.798], [6.392, 1.603, 17.466], [8.168, 10.136, 18.987], [9.813, 7.157, 16.521], [1.264, 4.397, 19.018], [4.611, 8.254, 20.547], [2.822, 5.668, 19.128], [4.632, 5.801, 22.793], [2.755, 5.318, 16.974], [6.378, 3.318, 24.552], [1.541, 1.556, 19.496], [2.878, 9.934, 23.09], [6.274, 0.558, 19.175], [2.885, 6.124, 24.61], [2.935, 4.171, 20.915], [8.132, 0.544, 22.802], [9.862, 4.457, 20.897], [4.31, 1.454, 19.673], [2.802, 7.023, 20.76], [2.88, 0.878, 24.613], [2.764, 3.342, 15.292], [1.128, 0.546, 22.803], [4.628, 3.274, 22.598], [6.38, 9.935, 23.09], [9.873, 1.904, 20.915], [6.382, 6.124, 24.609], [7.311, 7.543, 18.544], [8.136, 3.269, 22.6], [8.133, 5.797, 22.798], [10.072, 0.596, 19.407], [4.804, 3.173, 20.547], [4.629, 2.024, 24.182], [4.633, 7.27, 24.188], [9.881, 6.122, 24.614], [9.882, 4.684, 23.086], [9.026, 2.24, 18.633], [1.132, 7.269, 24.192], [9.877, 9.678, 20.958], [6.383, 8.566, 24.562], [6.616, 2.011, 20.481], [4.631, 8.523, 22.606], [6.378, 0.878, 24.61], [1.02, 8.144, 20.469], [8.76, 1.165, 10.984], [2.909, 4.269, 12.859], [2.648, 0.28, 14.88], [5.111, 9.731, 15.758], [0.972, 10.21, 13.066], [1.054, 9.587, 19.041], [8.547, 1.632, 16.333], [9.803, 5.625, 18.307], [4.482, 6.989, 18.888], [7.41, 3.383, 15.052], [8.903, 9.848, 13.032], [4.872, 9.551, 18.836], [9.548, 5.752, 11.772], [2.968, 9.659, 20.827], [5.423, 7.986, 17.153], [0.677, 8.755, 14.819], [0.81, 8.662, 16.975], [5.906, 5.855, 16.99], [9.899, 6.95, 14.224], [5.125, 3.647, 16.442]]}, "run_times": ["melt and quench of 2 cells with the learned potential PET-MAD, 64 runs (164 atoms): 2,298 to 8,428 s each on 4 vCPUs (AMD EPYC, Intel Xeon).", "r²SCAN relaxation, 128 runs (164 atoms): 363 to 3,059 s each on 16 vCPUs (AMD EPYC, Intel Xeon).", "HSE06 single point, 4 runs (164 atoms): 1,008 to 1,417 s each on 16 vCPUs (AMD EPYC, Intel Xeon)."]}